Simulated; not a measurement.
{"formula": "TiO2", "space_group": "Pbcn", "property": "band gap under pressure", "method": {"name": "r²SCAN, from cells of slightly less and more volume with the shape and atoms relaxed, at 0 K", "program": "dft", "known_error": "In our tests of r²SCAN on nine mostly stiff crystals without moments, the gap's dE/d ln V was on average 1.0 eV from the measured one and its dE/dP 7 meV per GPa, though a soft crystal's error per GPa can be many times that."}, "notes": ["The remaining notes are on the crystal's structure and ground state.", "A real form can lie above another if it is made at high pressure or temperature. DFT can also misrank two forms, as r²SCAN puts rutile above anatase, and hcp Co above bcc.", "In a wide-gap oxide of Ti, V, Nb, Ta, Mo or W, the gap in r²SCAN is typically 0 to 15% below the measured edge of absorption, by our tests."], "structure": {"cell": {"a": 4.545, "b": 5.514, "c": 4.894}, "sites": [["Ti", "4c", 0, 0.1757, 0.25], ["O", "8d", 0.2289, 0.1182, 0.5809]], "relaxed_in": "r²SCAN", "starting_structure": "a measured one from the Crystallography Open Database"}, "values": {"gap_slope_with_pressure_meV_per_GPa": 13.3, "gap_slope_with_log_volume_eV": -3.04, "least_direct_gap_slope_with_log_volume_eV": -3.28, "hydrostatic_bulk_modulus_GPa": 228}, "measured": ["The measured bulk modulus is 206 GPa, by quasi-hydrostatic compression (Hamane et al., 2009).", "Crystals usually soften as they warm, so a modulus that is measured at room temperature tends to lie below the true one at 0 K.", "Measured: bulk modulus 258 GPa (powder).", "Measured on TiO2 (rutile, P42/mnm): pressure slope of the gap 11.9 meV/GPa (298 K, indirect edge, wavelength-modulated absorption)."], "ground_state": {"method": "r²SCAN", "program": "dft", "energy_above_hull_meV_per_atom": 8, "band_gap_eV": 3.05, "magnetic_order": "none"}, "notes_on_the_results": {"notes": ["With 2% less and more volume (steps of 0.02 in ln V), and the shape and atoms relaxed, the pressure changes by +4.77 and −4.36 GPa, which is a bulk modulus of 228 GPa. Each 1% of volume changes a by 0.30%, b by 0.42% and c by 0.28%.", "The r²SCAN gap changes by +64 meV when squeezed and by −57 meV when stretched, so dE/d ln V is −3.04 eV and dE/dP is 13.3 meV per GPa.", "The least direct gap changes by +68 meV when squeezed and by −63 meV when stretched, so its dE/d ln V is −3.28 eV and its dE/dP is 14.4 meV per GPa.", "The remaining notes are on the crystal's structure and ground state.", "The crystal lies 8 meV per atom above another structure of this formula, a measured one (COD 7206075) in space group I4_1/amd."]}, "run_times": {"this_property": ["r²SCAN relaxation in a fixed cell, 8 runs (12 atoms, 300 k-points): from 5 s (1 step) to 16 s (5 steps) on 16 vCPUs (AMD EPYC), summing to 1.7 min.", "r²SCAN single point with band energies, 3 runs (12 atoms): from 6 s (96 k-points, bands at 56 k-points) to 7 s (72 k-points, bands at 66 k-points) on 4 vCPUs (AMD EPYC), summing to 19 s.", "Together these used 29 vCPU-minutes."]}}